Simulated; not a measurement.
{"formula": "Rb2Li2CeSe4", "space_group": "C2/m", "property": "spin–orbit splittings at the band edges", "method": {"name": "r²SCAN with spin–orbit coupling", "program": "dft", "known_error": "In our tests on 11 semiconductors with no atom heavier than tellurium, r²SCAN's split-off energies were typically 5% under the measured ones (in Carrier and Wei, arXiv:cond-mat/0403409), while its gaps are usually too narrow, and its spin splittings have had only one test against measurement (Sakano et al., arXiv:1205.3005)."}, "notes": ["The bands, and so the gap, were made self-consistent with spin–orbit coupling, with no atom moved.", "The crystal has an inversion, which with time reversal keeps every level twofold, so no band's spins are split.", "Coordinates of k are in the reciprocal axes of the conventional cell.", "The remaining notes are on the crystal's structure and ground state.", "r²SCAN leaves the 4f electron of trivalent Ce at the Fermi level, which can make an insulator a metal. A partly filled 4f shell has several states in r²SCAN, and a calculation can end in one that is up to 0.1 eV per atom above the lowest."], "caution": "The crystal's structure or ground state is in some doubt; see the notes after the results.", "values": {"r²SCAN_gap_without_the_coupling_eV": 1.08, "r²SCAN_gap_with_the_coupling_eV": 0.96, "valence_top_at": "zone-boundary point k = (1, 0, −0.5)", "conduction_bottom_at": "zone-boundary point k = (0.5, 0.5, 0)", "valence_spin_splitting_meV": 0, "valence_spin_splitting_coefficient_α_eV_Å": 0, "conduction_spin_splitting_meV": 0, "conduction_spin_splitting_coefficient_α_eV_Å": 0}, "structure": {"cell": {"a": 15.489, "b": 4.296, "c": 7.879, "beta": 109.68}, "sites": [["Rb", "4i", 0.1378, 0, 0.5634], ["Li", "4i", 0.3185, 0, 0.0115], ["Ce", "2a", 0, 0, 0], ["Se", "4i", 0.1944, 0, 0.1661], ["Se", "4i", 0.4834, 0, 0.2312]], "relaxed_in": "r²SCAN+rVV10", "starting_structure": "a calculated one from the Alexandria database"}, "ground_state": {"method": "r²SCAN+rVV10", "program": "dft", "energy_above_hull_meV_per_atom": 0, "magnetic_order": "none"}, "notes_on_the_results": {"notes": ["Without the coupling, neither edge is a threefold level that lies clear of the other bands, so no split-off energy is given.", "The remaining notes are on the crystal's structure and ground state.", "At its size, the gap in r²SCAN+rVV10 is typically 20 to 40% too narrow, by our tests, and can be under half the real one.", "Its Ce comes out tetravalent, with no moment, which is doubtful in a compound without N, O, F or Cl: in our tests Ce was trivalent in all 30 such compounds that had a gap and a measured structure, though most of their formulas ask for that. So the real crystal, if it exists, may have moments on Ce, and then a narrower gap or none, whatever the method's usual error."]}, "run_times": {"this_property": ["r²SCAN single point, 2 runs (9 atoms): 12 s (36 k-points) and 21 s (160 k-points) on 4 vCPUs (Intel Xeon).", "r²SCAN single point with band energies, 2 runs (9 atoms, 36 k-points): 11 s (bands at 24 k-points) and 14 s (bands at 88 k-points) on 4 vCPUs.", "r²SCAN+SOC single point with band energies (9 atoms, 36 k-points, with a search for the band edges over many further k-points): 10 s on 16 vCPUs (AMD EPYC).", "Together these used 6.5 vCPU-minutes."]}}